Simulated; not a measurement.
{"formula": "YUO4", "space_group": "R-3m", "property": "orbital make-up of the electronic states", "method": {"name": "r²SCAN+U (U = 1 eV on uranium), with Löwdin's projections of the states", "program": "dft", "known_error": "We haven't tested it with a U on an f shell, and without a U another choice of orbitals often changes a share by 10 to 60% of itself, and typically moves a centre by 0.1 eV, or by 0.3 for an early metal's d and 0.7 for a metal's p."}, "notes": ["The DFT code projects the states on free atoms' orbitals, made orthogonal by Löwdin's method, and our own script averages over energy, so counts and shares are approximate.", "A shell's centre is the mean energy of the middle 80% of its filled states, over all its element's atoms, and its marks are the means around their 10% and 90% points. Its count includes its share of the bonds, so a formally empty shell has one too.", "What a shell has below the lowest energy that is counted, as in the 2s bands of N, O and F, is left out, so its count can be short.", "Energies are from the valence-band top, and states are counted down to −12 eV. A shell may have gaps between its marks, so its centre is a mean and needn't be a level. Weight in a distant band can pull a mark far out, and the centre too.", "The U lowers the filled states of the shell that it acts on and raises the empty ones, so these figures depend on its size.", "In reality the 5f states of U are much changed by spin–orbit coupling and by correlation, which are left out, so their figures are only a rough guide.", "The shares of the highest filled and the lowest empty state are means over any states that are degenerate with them. Those within 0.3 eV can differ, since a flatter band nearby can outweigh that state.", "The rest of the states lies in shells that aren't named, such as most elements' outer s, or in no orbital, as between the atoms. Most metals' empty p shells aren't projected on, so their neighbours' counts and shares take in part of that weight.", "The d shells of Y and U are wide enough to take in part of the neighbours' states, so their weight in the filled states can be too high.", "The remaining notes are on the crystal's structure and ground state.", "The ground state's moments on uranium are the spins alone, without the orbital moments that spin–orbit coupling brings. The real moments on uranium, and their order, may be quite different, or they may vanish.", "In our tests on UO₂, CeO₂ and CeF₃, the gap in r²SCAN+U was about 1 to 3 eV too narrow (against the measured gaps in Chen and Kaltsoyannis, J. Phys. Chem. C 126, 11426, 2022; Lukens et al., Chemical Science, 2023; and Itoh et al., Journal of Luminescence, 2009).", "With spin–orbit coupling a gap in r²SCAN+U is usually too narrow, so it needn't be nearer the real one than the gap without.", "r²SCAN+U can choose the wrong magnetic order, or give one to a crystal that really has none."], "caution": "The crystal's structure or ground state is in some doubt; see the notes after the results.", "values": {"filled_shells": {"Y 4d": {"electrons_per_atom": 1.1, "centre_eV": -4.18, "lower_mark_eV": -5.4, "upper_mark_eV": -2.6}, "U 6d": {"electrons_per_atom": 1.5, "centre_eV": -4.91, "lower_mark_eV": -5.8, "upper_mark_eV": -3.1}, "U 5f": {"electrons_per_atom": 2.5, "centre_eV": -2.19, "lower_mark_eV": -4.4, "upper_mark_eV": -0.1}, "O 2p": {"electrons_per_atom": 4.7, "centre_eV": -3.59, "lower_mark_eV": -5.3, "upper_mark_eV": -2.2}}, "shares_within_0.3_eV_of_the_valence_band_top_percent": {"U 5f": 79, "O 2p": 18, "the rest": 2}, "shares_within_0.3_eV_of_the_conduction_band_bottom_percent": {"U 5f": 90, "O 2p": 7, "Y 4d": 2, "the rest": 1}, "shares_of_the_highest_filled_state_percent": {"U 5f": 77, "O 2p": 20, "Y 4d": 1, "the rest": 2}, "shares_of_the_lowest_empty_state_percent": {"U 5f": 84, "O 2p": 8, "Y 4d": 7, "the rest": 1}}, "structure": {"cell": {"a": 3.866, "c": 17.867}, "sites": [["Y", "3a", 0, 0, 0], ["U", "3b", 0, 0, 0.5], ["O", "6c", 0, 0, 0.1312], ["O", "6c", 0, 0, 0.3808]], "relaxed_in": "r²SCAN+U (U = 1 eV on uranium)", "starting_structure": "a calculated one from the Alexandria database"}, "ground_state": {"method": "r²SCAN+U", "program": "dft", "energy_above_hull_meV_per_atom": 0, "magnetic_order": "antiferromagnetic"}, "notes_on_the_results": {"notes": ["The remaining notes are on the crystal's structure and ground state.", "An order of the f orbitals strains the crystal by up to 1.8% and shifts atoms by up to 0.01 Å, which is averaged out in the structure that is given.", "The electrons with a U may settle in several states, and this is the lowest that a search found in this cell. An order of f orbitals can distort a crystal far more here than it really does."]}, "run_times": {"this_property": ["r²SCAN+U single point with density of states (12 atoms, 140 k-points, 1,350-point k-mesh for the density of states, spin-polarised): 1.8 min on 16 vCPUs (Intel Xeon)."]}}